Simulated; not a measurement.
{"formula": "CuAuF4", "space_group": "P-1", "property": "electric field gradients and quadrupole couplings", "method": {"name": "r²SCAN", "program": "dft", "known_error": "These runs use the DFT code's usual PAW data, as the ground state did."}, "notes": ["The gradients are for atoms at rest. Vzz is the tensor's principal value of largest size. A coupling is the size of eQVzz/h, for the isotope's tabulated quadrupole moment Q (Stone, IAEA, INDC(NDS)-0833, 2021). A site's number counts its element's sites in the structure's order.", "Spin–orbit coupling is left out, which can move the gradients at and beside Au. In our tests it moved some heavy elements' by next to nothing, and Bi's in Bi₂Se₃ by over half.", "The gradients are those of the magnetic state, whose order, uneven filling of the orbitals or slight distortion can give a site a gradient or an asymmetry that the structure's symmetry forbids. Where it makes a site's atoms differ, the largest is given. An NQR line leaves out the hyperfine field of that order, which would split it.", "The remaining notes are on the crystal's structure and ground state.", "r²SCAN can choose the wrong magnetic order, or give one to a crystal that really has none."], "caution": "Some of these results are doubtful; see the notes after them.", "values": {"sites": {"Cu1": {"Vzz_1e21_V_per_m2": -18.5, "asymmetry": 0.11, "isotope": "63Cu", "quadrupole_coupling_size_MHz": 98.2, "highest_NQR_line_MHz": 49.2}, "Cu2": {"Vzz_1e21_V_per_m2": -15.8, "asymmetry": 0.16, "isotope": "63Cu", "quadrupole_coupling_size_MHz": 84.2, "highest_NQR_line_MHz": 42.3}, "Au": {"Vzz_1e21_V_per_m2": 9.12, "asymmetry": 0.83, "Vzz_axis": "at 60° to its shortest bond (to F)", "isotope": "197Au", "quadrupole_coupling_size_MHz": 121, "highest_NQR_line_MHz": 66.9}, "F1": {"Vzz_1e21_V_per_m2": 17.6, "asymmetry": 0.33}, "F2": {"Vzz_1e21_V_per_m2": 15.5, "asymmetry": 0.41}, "F3": {"Vzz_1e21_V_per_m2": 15.5, "asymmetry": 0.45}, "F4": {"Vzz_1e21_V_per_m2": -12.0, "asymmetry": 0.57}}}, "structure": {"cell": {"a": 5.341, "b": 5.579, "c": 6.083, "alpha": 69.4, "beta": 81.3, "gamma": 87.87}, "sites": [["Cu", "1a", 0, 0, 0], ["Cu", "1e", 0.5, 0.5, 0], ["Au", "2i", 0.2351, 0.6216, 0.5415], ["F", "2i", 0.1774, 0.9488, 0.2601], ["F", "2i", 0.2434, 0.2724, 0.825], ["F", "2i", 0.2687, 0.4474, 0.2771], ["F", "2i", 0.2753, 0.7527, 0.8265]], "relaxed_in": "r²SCAN", "starting_structure": "a calculated one from the Alexandria database"}, "ground_state": {"method": "r²SCAN", "program": "dft", "energy_above_hull_meV_per_atom": 101, "magnetic_order": "antiferromagnetic"}, "notes_on_the_results": {"notes": ["By Löwdin's projections in the DFT code, Au's d orbitals hold 9.23 electrons, and dxy + dx²−y² − (dxz + dyz)/2 − dz² is +0.21, with z along the axis of Vzz. These counts move charge from anions to cations, so they compare only between sites with like neighbours, and to about 0.03 electron. A positive imbalance makes Vzz more positive, but uneven p orbitals, which aren't counted, often outweigh it.", "The gradient at Au is less sure than the known error says. Those of linear gold(I) were 11 to 38% too small, and those of square-planar gold(III) up to 1.9 mm/s off, most of all where the measured one is near zero.", "Where the asymmetry is near 1, Vzz's sign and axis say little.", "The remaining notes are on the crystal's structure and ground state.", "The crystal's relaxation began in space group C2/c with 12 atoms in the primitive cell, and didn't keep that symmetry.", "Without a U, the gap in r²SCAN of a compound with moments on an open d shell can be several times too narrow."]}, "run_times": {"this_property": ["r²SCAN single point with electric field gradients (24 atoms, 128 k-points, spin-polarised): 43 s on 16 vCPUs (Intel Xeon).", "r²SCAN single point (24 atoms, 128 k-points, spin-polarised): 78 s on 16 vCPUs (AMD EPYC).", "Together these used 32 vCPU-minutes."]}}